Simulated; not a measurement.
{"formula": "Mg2Ni3Si5", "space_group": "Cmc2_1", "property": "relaxed structure and formation energy", "method": {"name": "r²SCAN", "program": "dft", "known_error": "On alloys and other crystals with few anions or none in our tests, it missed measured formation enthalpies by 0.05 eV per atom and volumes by 1.5% on average. Its competing phases and elements may have used any of our builds. Put on one zero, their energies agreed within 0.13 meV per atom in nine of ten, but about one magnetic run in fifty ended in another state."}, "notes": ["A learned potential took the relaxation's first steps, and DFT finished it. No distortion of lower symmetry was looked for, except any that an order of spins or orbitals brings, so the crystal may be unstable against one.", "The hull is built from a list of measured and predicted phases of these elements, in the same method. Most of those were relaxed by a learned potential and then loosely by DFT, which in a few left the potential's cell as it was.", "In our tests the cohesive energies of 22 transition metals missed by 0.4 eV per atom on average, and a compound carries its elements' errors in proportion.", "The states at the Fermi level are averaged over about 0.1 eV.", "A label such as Mg1 counts that element's sites, in the structure's order.", "The formation energy is relative to hcp Mg, ferromagnetic fcc Ni and diamond Si.", "Our list of phases has no other structure of this formula, so none was compared."], "structure": {"cell": {"a": 3.775, "b": 22.313, "c": 6.402}, "sites": [["Mg", "4a", 0, 0.024, 0], ["Mg", "4a", 0, 0.3255, 0.0528], ["Ni", "4a", 0, 0.111, 0.7544], ["Ni", "4a", 0, 0.274, 0.5664], ["Ni", "4a", 0, 0.4478, 0.7822], ["Si", "4a", 0, 0.0985, 0.3908], ["Si", "4a", 0, 0.2071, 0.863], ["Si", "4a", 0, 0.2107, 0.2684], ["Si", "4a", 0, 0.3802, 0.487], ["Si", "4a", 0, 0.4484, 0.1586]], "relaxed_in": "r²SCAN", "before_relaxation": {"source": "a calculated one from the Alexandria database", "space_group": "Cmc2_1", "cell": {"a": 3.824, "b": 22.417, "c": 6.443}, "sites": [["Mg", "4a", 0, 0.0236, 0], ["Mg", "4a", 0, 0.3252, 0.0543], ["Ni", "4a", 0, 0.1113, 0.7524], ["Ni", "4a", 0, 0.2739, 0.5604], ["Ni", "4a", 0, 0.4485, 0.7838], ["Si", "4a", 0, 0.0996, 0.3861], ["Si", "4a", 0, 0.2085, 0.8584], ["Si", "4a", 0, 0.2092, 0.2634], ["Si", "4a", 0, 0.3804, 0.4906], ["Si", "4a", 0, 0.4484, 0.1617]]}}, "values": {"formation_energy_eV_per_atom": -0.286, "energy_above_hull_meV_per_atom": 85, "cohesive_energy_eV_per_atom": 4.36, "band_gap_eV": 0.0, "states_at_fermi_level_per_eV_per_atom": 0.25, "unenhanced_sommerfeld_coefficient_mJ_per_K2_per_mol_of_atoms": 0.6, "density_g_per_cm3": 4.5, "volume_Å3_per_atom": 13.48, "magnetic_order": "none", "dimensions_of_bonding": 3, "is_polar": true, "nearest_neighbours_Å": {"Ni–Si": 2.26, "Mg–Ni": 2.5}, "neighbours": {"Mg1": "5 Ni (1 at 2.50, 2 at 2.69 and 2 at 2.90 Å) and 8 Si at 2.73 to 3.00 Å", "Mg2": "4 Ni (2 at 2.69 and 2 at 2.91 Å) and 10 Si at 2.74 to 3.04 Å", "Ni1": "6 Si at 2.26 to 2.41 Å and 3 Mg (1 at 2.50 and 2 at 2.69 Å)", "Ni2": "7 Si at 2.31 to 2.42 Å and 2 Mg at 2.91 Å", "Ni3": "5 Si at 2.26 to 2.45 Å and 4 Mg (2 at 2.69 and 2 at 2.90 Å)", "Si1": "3 Ni (2 at 2.26 and 1 at 2.34 Å), 3 Si (1 at 2.62 and 2 at 2.76 Å) and 4 Mg (2 at 2.74, 1 at 2.82 and 1 at 3.00 Å)", "Si2": "4 Ni (1 at 2.26, 2 at 2.33 and 1 at 2.41 Å), 5 Si (1 at 2.60, 2 at 2.70 and 2 at 2.83 Å) and 3 Mg (2 at 2.84 and 1 at 2.91 Å)", "Si3": "3 Ni (2 at 2.31 and 1 at 2.37 Å), 4 Si (1 at 2.60, 1 at 2.62 and 2 at 2.70 Å) and 3 Mg (2 at 2.74 and 1 at 2.91 Å)", "Si4": "4 Ni (2 at 2.41 and 2 at 2.42 Å), 3 Si (1 at 2.60 and 2 at 2.83 Å) and 3 Mg (2 at 2.85 and 1 at 3.04 Å)", "Si5": "4 Ni (2 at 2.39, 1 at 2.41 and 1 at 2.45 Å), 3 Si (1 at 2.60 and 2 at 2.76 Å) and 5 Mg (2 at 2.73, 1 at 2.82 and 2 at 2.95 Å)"}, "shortest_distances_of_other_pairs_Å": {"Mg–Mg": 3.38, "Ni–Ni": 3.76}, "lowest_mixture_of_other_formulas": [{"formula": "MgNi3Si6", "space_group": "R-3m", "share_of_atoms": 0.625, "formation_energy_eV_per_atom": -0.349, "structure_is_by_analogy": true}, {"formula": "MgNiSi", "space_group": "Pnma", "share_of_atoms": 0.338, "formation_energy_eV_per_atom": -0.431, "structure_is_by_analogy": true}, {"formula": "Mg2Si", "space_group": "Fm-3m", "share_of_atoms": 0.037, "formation_energy_eV_per_atom": -0.204, "structure_is_from": "the Materials Project"}], "energy_above_that_mixture_meV_per_atom": 85}, "notes_on_the_results": {"notes": ["The relaxed crystal is itself among the listed phases, one from Alexandria.", "No lower state came from starting with parallel spins."]}, "run_times": {"relaxation_and_ground_state": ["The learned potential PET-OMat, first guess at the structure, which DFT may not use (20 atoms): 8 s on 4 vCPUs (AMD EPYC).", "r²SCAN single point, 2 runs (20 atoms): 19 s (120 k-points, light settings) and 23 s (36 k-points, spin-polarised) on 4 vCPUs (Intel Xeon).", "r²SCAN single point, 3 runs (20 atoms): from 15 s (120 k-points, spin-polarised, light settings) to 24 s (360 k-points) on 16 vCPUs, summing to 62 s.", "r²SCAN relaxation, 2 runs (20 atoms): 24 s (360 k-points, 6 steps) and 40 s (144 k-points, 7 steps) on 16 vCPUs.", "r²SCAN single point with band energies (20 atoms, 240 k-points, bands at 174 k-points): 45 s on 16 vCPUs (Intel Xeon).", "Together these used 49 vCPU-minutes."]}}